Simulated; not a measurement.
{"series": "A molecule parts over two of the surface's atoms (the etchant: HBr; the proton's relay: none; the earlier steps: 1 × HBr on one cation; the atoms to which its halves are drawn: a cation and N)", "what_changes": "the surface and its site", "about": "These values are gathered from the members' own records, and the series may have further members that aren't given here. A pair of members is compared in the methods that have both. The methods disagree on it if two put it in opposite orders, each by more than any stated margin, and it's otherwise too close to tell if one is within that margin. Signs are counted likewise. A percentage is null where the mean size is within the margin. Agreement between methods doesn't show that they're right.", "quantities": [{"quantity": "the adsorption energy, in eV", "methods_and_checks": ["Plane-wave PAW DFT on slabs in VASP 6.6.1, with no zero-point terms. A learned potential proposed the structures, r²SCAN+rVV10 converged them, and any other method is a single point on those. This sort of step hasn't been checked against measurements. Where 17 saddles from the same search were set against experiments, mostly for small molecules on silicon and metals, r²SCAN+rVV10's energy from the gas was off by 0.38 eV on average (70% of their mean size), and too low in 16. These checks, and any counts of repeated searches, are from calculations in our DFT code, another code. The quickest 26 of 28 steps that were searched afresh in both codes had the same sort of outcome, though in one a search found only a part of the path. Their r²SCAN+rVV10 barriers and other energies differed by a mean 0.018 eV (under 2%), and by at most 0.05 eV but for two reaction energies (0.13 and 0.28 eV), whose searches probably found different products. The other 2 weren't compared. RPBE has no dispersion term, so can put a state that dispersion binds, as it does a large adsorbed molecule, far too high. The methods' agreement is therefore also counted without it."], "members": [{"member": "bare AlN(10-10); Al and N", "note": "Its own record lists a doubt. On its path the gas has already split at other atoms by intermediate 2, at -3.28 eV in r²SCAN+rVV10, and the way on to the named cation is uphill. In its path's product the new halogen lies nearer to a second cation, Al90.", "r²SCAN+rVV10": -0.93, "HSE06-D3(BJ)": -0.99, "rev-vdW-DF2": -0.88, "RPBE": -0.37}, {"member": "bare GaN(10-10); Ga and N", "note": "Its own record lists a doubt. On its path the gas has already split at other atoms by intermediate 1, at -3.09 eV in r²SCAN+rVV10, and the way on to the named cation is uphill. In its path's product the new halogen lies nearer to a second cation, Ga87.", "r²SCAN+rVV10": -0.82, "HSE06-D3(BJ)": -0.84, "rev-vdW-DF2": -0.75, "RPBE": -0.21}], "agreement": {"margin": 0.03, "all methods but RPBE": {"on_each_member's_sign": {"agree": 2, "disagree": 0}, "on_each_pair's_order": {"agree": 1, "disagree": 0}}, "all methods": {"on_each_member's_sign": {"agree": 2, "disagree": 0}, "on_each_pair's_order": {"agree": 1, "disagree": 0}}, "HSE06-D3(BJ) against r²SCAN+rVV10": {"on_each_member's_sign": {"agree": 2, "disagree": 0}, "on_each_pair's_order": {"agree": 1, "disagree": 0}, "mean_difference": -0.04, "mean_absolute_difference_as_percent_of_the_mean_size": 4.6, "mean_absolute_difference_in_changes_between_members_as_percent_of_their_mean_size": 36.4}, "rev-vdW-DF2 against r²SCAN+rVV10": {"on_each_member's_sign": {"agree": 2, "disagree": 0}, "on_each_pair's_order": {"agree": 1, "disagree": 0}, "mean_difference": 0.06, "mean_absolute_difference_as_percent_of_the_mean_size": 6.9, "mean_absolute_difference_in_changes_between_members_as_percent_of_their_mean_size": 18.2}, "RPBE against r²SCAN+rVV10": {"on_each_member's_sign": {"agree": 2, "disagree": 0}, "on_each_pair's_order": {"agree": 1, "disagree": 0}, "mean_difference": 0.585, "mean_absolute_difference_as_percent_of_the_mean_size": 66.9, "mean_absolute_difference_in_changes_between_members_as_percent_of_their_mean_size": 45.5}}}]}